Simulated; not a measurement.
{"formula": "Hf3Fe8In", "space_group": "R3m", "property": "magnetic ground state among collinear orders", "method": {"name": "r²SCAN", "program": "dft", "known_error": "On metals of V to Ni other than oxides and halides in our tests, it told rightly whether a magnet has a net moment or is an antiferromagnet in 82 of 96, made strong magnets' net moments 14% too large on average, and gave moments to 13 of 22 that have no magnetic order. Its competing phases and elements may have used any of our builds. Put on one zero, their energies agreed within 0.13 meV per atom in nine of ten, but about one magnetic run in fifty ended in another state."}, "notes": ["The moments are spins alone, and a site's is that within a sphere whose radius is about 0.4 of its atom's shortest bond.", "A label such as Hf1 counts that element's sites, in the structure's order.", "The values with spin–orbit coupling rest on a further run, with no atom moved and the spins started along c. All the others leave it out.", "Moments that are too large can reverse the polarisation's sign, as they do in iron.", "r²SCAN puts the magnetic metals Cr, Fe and Co too low in energy beside many of their compounds, so one that has been made can seem unstable, most of all where that element is among its competing phases.", "In our tests r²SCAN made most magnetic metals' net moments too large, a few by over half. A weak moment can be several times too large, and even a large one may not be real."], "caution": "Some of these results are doubtful; see the notes after them.", "structure": {"cell": {"a": 4.965, "c": 24.339}, "sites": [["Hf", "3a", 0, 0, 0], ["Hf", "3a", 0, 0, 0.1259], ["Hf", "3a", 0, 0, 0.5025], ["Fe", "3a", 0, 0, 0.3136], ["Fe", "3a", 0, 0, 0.8132], ["Fe", "9b", 0.1656, 0.8344, 0.3975], ["Fe", "9b", 0.1676, 0.8324, 0.8959], ["In", "3a", 0, 0, 0.627]], "relaxed_in": "r²SCAN", "starting_structure": "a guess, made by putting other elements into a known structure and scaling its cell"}, "values": {"magnetic_order": "ferrimagnetic", "kind_of_order_is_decided_in_this_method": true, "net_moment_μB_per_formula_unit": 15.65, "magnetisation_T": 1.05, "site_moments_μB": {"Hf1": -0.61, "Hf2": -0.57, "Hf3": -0.55, "Fe1": 2.47, "Fe2": 2.46, "Fe3": 2.45, "Fe4": 2.49, "In": -0.09}, "spin_polarisation_at_fermi_level_percent": -26, "with_spin_orbit": {"sizes_of_spin_moments_μB": {"Hf": 0.58, "Fe": 2.45}, "net_spin_moment_μB_per_formula_unit": 15.45}, "without_it_on_the_same_k_points": {"sizes_of_spin_moments_μB": {"Hf": 0.59, "Fe": 2.45}, "net_spin_moment_μB_per_formula_unit": 15.41}, "list_of_orders": [{"order": "parallel spins on Fe1, Fe2, Fe3 and Fe4 with Hf1, Hf2 and Hf3 opposed", "energy_meV_per_magnetic_atom": 0}, {"order": "spins opposed in none of the Fe2–Fe3 pairs at 2.47 Å, none of the Fe2–Fe4 pairs at 2.48 Å, none of the Fe1–Fe3 pairs at 2.49 Å and all of the Fe1–Fe4 pairs at 2.50 Å", "energy_meV_per_magnetic_atom": 32}, {"order": "spins opposed in none of the Fe2–Fe3 pairs at 2.47 Å, none of the Fe2–Fe4 pairs at 2.48 Å, all of the Fe1–Fe3 pairs at 2.49 Å and none of the Fe1–Fe4 pairs at 2.50 Å", "energy_meV_per_magnetic_atom": 65}]}, "ground_state": {"method": "r²SCAN", "program": "dft", "energy_above_hull_meV_per_atom": 12}, "notes_on_the_results": {"notes": ["By their coarse meshes of k-points, the list's energies can be several meV off.", "The polarisation is averaged over about 0.1 eV, and is negative since it favours the minority spin.", "This is the lowest state found from 22 collinear starts. The list's distances and energies, per Fe, are from rougher runs with fewer k-points, on the structure relaxed from parallel spins. With the two compared states relaxed and with the full k-points, the best other state whose large spins aren't parallel lies 26 meV per Fe higher. The best other state turns over less often than the simplest orders do, as with two layers up and two down, or unevenly, as with one spin in four. Against parallel spins, the lowest of the simplest lies at +111 meV per Fe in the rougher runs. The list leaves out further states, from +88 up."]}}